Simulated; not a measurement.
{"formula": "Hf3Fe2Ag", "space_group": "P4/mmm", "property": "electric field gradients and quadrupole couplings", "method": {"name": "r²SCAN", "program": "dft", "known_error": "In our tests on 74 crystals, none a known magnet or with a U, 83 quadrupole couplings lay typically 10% from the measured ones, but small ones can be far off, and in four salts with nearly degenerate d orbitals Fe's Mössbauer splittings were mostly 1.6 to 3 times too large."}, "notes": ["The gradients are for atoms at rest. Vzz is the tensor's principal value of largest size. A coupling is the size of eQVzz/h, for the isotope's tabulated quadrupole moment Q (Stone, IAEA, INDC(NDS)-0833, 2021). A site's number counts its element's sites in the structure's order.", "Spin–orbit coupling is left out, which can move the gradients at and beside Hf. In our tests it moved some heavy elements' by next to nothing, and Bi's in Bi₂Se₃ by over half.", "The gradients are those of the magnetic state, whose order, uneven filling of the orbitals or slight distortion can give a site a gradient or an asymmetry that the structure's symmetry forbids. Where it makes a site's atoms differ, the largest is given. An NQR line leaves out the hyperfine field of that order, which would split it.", "The remaining notes are on the crystal's structure and ground state.", "r²SCAN puts the magnetic metals Cr, Fe and Co too low in energy beside many of their compounds, so one that has been made can seem unstable, most of all where that element is among its competing phases.", "r²SCAN can give a metal moments that are too large, or that the real one lacks, and can choose the wrong order."], "caution": "Some of these results are doubtful; see the notes after them.", "structure": {"cell": {"a": 3.17, "c": 10.198}, "sites": [["Hf", "1a", 0, 0, 0], ["Hf", "2g", 0, 0, 0.3038], ["Fe", "2h", 0.5, 0.5, 0.16], ["Ag", "1d", 0.5, 0.5, 0.5]], "relaxed_in": "r²SCAN", "starting_structure": "a calculated one from the Alexandria database"}, "values": {"sites": {"Hf1": {"Vzz_1e21_V_per_m2": -4.17, "asymmetry": 0.0, "Vzz_axis": "along c (towards a neighbouring Hf)", "isotope": "177Hf", "quadrupole_coupling_size_MHz": 340, "highest_NQR_line_MHz": 72.9}, "Hf2": {"Vzz_1e21_V_per_m2": 6.35, "asymmetry": 0.0, "Vzz_axis": "along c", "isotope": "177Hf", "quadrupole_coupling_size_MHz": 518, "highest_NQR_line_MHz": 111}, "Fe": {"Vzz_1e21_V_per_m2": 0.84, "asymmetry": 0.0}, "Ag": {"Vzz_1e21_V_per_m2": -5.35, "asymmetry": 0.0}}}, "ground_state": {"method": "r²SCAN", "program": "dft", "energy_above_hull_meV_per_atom": 89, "magnetic_order": "antiferromagnetic"}, "notes_on_the_results": {"notes": ["At Fe and Ag, a coarser mesh of k-points may change the gradient by up to a quarter, or by 0.04 × 10²¹ V/m² where it is small."]}, "run_times": {"this_property": ["r²SCAN single point with electric field gradients, 2 runs (12 atoms, spin-polarised): 33 s (484 k-points) and 36 s (900 k-points) on 16 vCPUs (AMD EPYC)."]}}